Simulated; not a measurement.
{"material": "amorphous SiO₂/largely crystalline HfO₂ with an oxide layer of 75% Tl and 25% Al", "family": "dipole layers between amorphous silica and largely crystalline hafnia", "design": {"dopant": "Al", "codopant": "Tl", "share": 75}, "added_cations_1e14_per_cm2": {"Al": 1.81, "Tl": 5.44}, "method": "Learned potentials made this structure. NEP89 quenched the two films, and PET-MAD relaxed them, and then, with every mass set to 25 u, melted the middle of the stack at 5000 K, held it at 3200 K for 4.5 ps, cooled it to 1400 K in 9 ps and then to 100 K, and relaxed it. r²SCAN at 500 eV (PAW, Γ point, dipole correction) then relaxed it for up to 12 steps, towards 0.12 eV/Å. Atoms tagged 0 stayed where the potentials put them, and those tagged 2 moved as one body. The undoped stacks' and crystalline oxides' values were calculated beforehand in the DFT code, with the same PAW files. A threshold shift is the vacuum step of a blank, which is the same stack with a layer of HfO₂, less this stack's.", "check_against_measurements": "This method missed its check: for six elements, differences between mean shifts were 0.32 V off, where 0.25 was allowed and predicting no change gives 0.44. That supports a large change's direction, and not its size. The other quantities are unchecked. Measured with Al alone, in other stacks: +40 mV for each 10¹⁴/cm² (Suarez-Segovia et al., IEEE Electron Device Letters), and +0.12 V for 0.56 nm of its oxide (Zheng et al., IEEE Transactions on Electron Devices, 2022). No measured shift was compared for Tl.", "limits": "There is no silicon channel, gate metal or fixed charge, and the layer was put at the interface by hand. The potentials have no explicit long-range electrostatics. PET-MAD's energies favour large dipoles more than r²SCAN's do, so it probably exaggerates differences between layers. The slab's free faces can set its gap. The melt's height is fixed by an assumed volume for each oxide, which the added thickness mostly repeats.", "note": "This is one small glass. Its step scatters from glass to glass by 0.6 to 1.2 V, depending on the layer, so only the mean of many is a prediction. A state's shares are as the DFT code divides it among the atoms, and another division would give other shares.", "zero_of_the_shifts": "The blank only adds HfO₂ to HfO₂, which should shift nothing, yet its vacuum step lies 0.26 ± 0.05 V from that of the stack with no layer, for an unknown cause. So the zero of these shifts is unsure by about that much, and those from the blank were mostly more negative than the measured ones.", "threshold_shift_of_all_cells_V": {"mean": -1.077, "standard_error": 0.091, "cells": 123, "mean_from_the_stack_with_no_layer": -0.815}, "r2SCAN": {"vacuum_step_hafnia_less_silica_eV": -2.332, "slab_gap_eV": 2.425, "highest_filled_state_shares": {"O": 0.62, "Si": 0.03, "Hf": 0.0, "Al": 0.0, "Tl": 0.35}, "lowest_empty_state_shares": {"O": 0.4, "Si": 0.0, "Hf": 0.56, "Al": 0.0, "Tl": 0.04}, "threshold_shift_V": 1.416, "largest_force_left_eV_per_angstrom": 0.11, "dopants": {"Al": {"effective_coordination_number": 3.92, "oxygen_bond_angstrom": 1.763, "share_of_its_oxygens_on_Si": 0.14, "share_of_its_oxygens_on_Hf": 0.86}, "Tl": {"effective_coordination_number": 2.68, "oxygen_bond_angstrom": 2.54, "share_of_its_oxygens_on_Si": 0.59, "share_of_its_oxygens_on_Hf": 0.59}}, "Si_O_Si_bridges": 43, "oxygens_on_one_Si": 10, "O_O_bonds": 0}, "structure_from_the_learned_potentials": {"cell_angstrom": [10.5, 10.5, 30.0], "elements": "O O O O O O O O O O Si O O Si O Si O Si Si Si O O Si O Si Si O O O O O O O O O Si Si Si Si O O O O Si Si Si Si O O O O O O Si O Si Si Si O Si Si O O O Si O O O O O O O O O Hf O O Hf O O O O Hf Hf O Hf Hf O O O O O O O Hf Hf Hf O O O Hf O O O O Hf O O O O O Hf Hf O O O O Hf O O O Hf Hf O O Hf Hf O O O Hf O Hf O O Hf Hf O Hf O Hf O O O Al Tl O O O O O Tl Tl O Tl Al Tl Tl", "tags": "11111101011001100110110011000111111010000000110010101101010001010100000021221212222211112112111112211221111222121222221121212211222221111121221111111111111111", "positions_angstrom": [[1.242, 6.42, 15.297], [5.758, 6.424, 13.136], [9.59, 10.233, 11.32], [1.451, 0.274, 10.337], [9.809, 8.079, 14.991], [3.238, 5.704, 13.388], [4.453, 9.65, 7.215], [1.008, 0.58, 12.89], [8.537, 1.467, 6.767], [8.853, 6.906, 11.254], [4.558, 5.493, 12.509], [7.376, 3.233, 5.454], [0.946, 4.693, 7.456], [3.944, 2.626, 12.94], [5.755, 0.097, 11.027], [6.876, 3.673, 9.377], [5.668, 2.308, 6.979], [4.862, 10.402, 12.353], [2.151, 0.694, 11.717], [7.638, 4.477, 6.495], [7.406, 4.776, 10.399], [6.972, 2.117, 9.879], [7.037, 1.801, 6.239], [3.736, 7.984, 9.274], [9.57, 3.742, 12.846], [10.447, 10.315, 9.936], [4.227, 7.091, 6.868], [0.634, 2.072, 7.047], [2.06, 8.692, 7.349], [9.122, 10.35, 13.905], [4.875, 3.885, 12.444], [4.288, 6.023, 10.994], [4.938, 1.322, 13.17], [9.38, 2.105, 12.592], [8.304, 4.183, 13.702], [10.15, 5.696, 7.479], [8.528, 8.959, 14.543], [1.544, 3.213, 7.785], [5.978, 0.838, 9.626], [6.539, 0.26, 5.862], [0.088, 8.867, 9.181], [5.784, 6.479, 8.844], [7.687, 3.846, 7.993], [4.573, 2.698, 8.105], [6.295, 7.889, 12.648], [4.951, 7.15, 10.044], [0.469, 8.68, 7.599], [9.09, 5.178, 6.354], [5.991, 7.937, 11.035], [5.279, 3.87, 9.019], [5.427, 9.168, 13.22], [10.352, 9.984, 6.823], [2.891, 2.143, 11.771], [9.891, 0.592, 12.677], [9.738, 0.863, 8.954], [0.016, 7.066, 16.088], [5.798, 6.813, 7.237], [8.86, 5.542, 10.486], [4.536, 1.378, 9.061], [9.944, 0.983, 7.353], [3.575, 8.362, 7.685], [7.713, 8.141, 13.401], [6.461, 5.6, 6.408], [7.661, 9.322, 15.85], [6.073, 9.755, 7.078], [9.73, 4.403, 11.341], [9.519, 5.755, 8.973], [6.605, 8.215, 6.926], [3.15, 3.108, 7.444], [6.627, 10.364, 8.494], [1.504, 2.949, 9.373], [10.481, 7.232, 7.082], [4.628, 1.375, 22.729], [9.465, 6.004, 16.731], [1.126, 8.096, 24.118], [1.123, 9.35, 22.535], [7.57, 10.215, 18.493], [6.375, 5.512, 23.018], [4.191, 2.748, 19.044], [1.128, 6.624, 22.731], [6.374, 4.137, 24.488], [8.122, 9.352, 22.536], [9.875, 5.513, 23.018], [4.628, 2.844, 24.12], [2.895, 10.43, 21.0], [0.916, 4.205, 20.511], [10.419, 1.448, 19.231], [4.675, 5.343, 18.832], [8.125, 6.627, 22.728], [8.141, 7.798, 18.613], [2.89, 4.723, 20.795], [1.129, 4.099, 22.538], [6.418, 5.298, 20.889], [6.39, 0.041, 20.827], [2.848, 4.269, 18.304], [1.298, 9.161, 20.357], [2.045, 4.696, 14.591], [2.877, 1.697, 24.546], [2.875, 4.138, 24.497], [5.867, 7.67, 17.515], [8.169, 3.762, 20.389], [9.871, 1.698, 24.546], [2.877, 6.948, 24.546], [8.08, 5.2, 18.912], [8.421, 2.23, 19.031], [6.44, 6.468, 19.052], [9.993, 2.815, 20.78], [6.375, 9.388, 24.494], [8.126, 1.38, 22.72], [4.626, 6.627, 22.727], [4.644, 10.217, 18.755], [9.873, 0.262, 23.019], [4.832, 4.07, 20.493], [6.374, 6.946, 24.545], [9.875, 6.948, 24.544], [4.632, 9.351, 22.533], [4.623, 4.1, 22.537], [2.875, 0.262, 23.018], [1.135, 10.396, 18.871], [0.484, 4.016, 13.594], [1.125, 1.375, 22.735], [4.494, 9.201, 20.427], [4.627, 8.096, 24.118], [9.718, 0.079, 20.746], [2.876, 9.389, 24.487], [8.126, 2.846, 24.114], [5.731, 1.324, 19.059], [6.362, 2.749, 20.498], [8.126, 4.104, 22.532], [6.38, 1.695, 24.543], [8.125, 8.097, 24.119], [9.874, 4.14, 24.49], [6.378, 0.26, 23.018], [1.425, 2.862, 19.016], [1.159, 5.436, 18.844], [9.854, 6.536, 18.78], [8.116, 9.227, 20.326], [6.482, 1.742, 17.27], [1.126, 2.848, 24.123], [6.27, 7.991, 20.365], [2.876, 5.51, 23.023], [9.87, 9.389, 24.491], [10.03, 8.056, 20.216], [9.799, 5.383, 20.813], [7.205, 8.787, 17.427], [0.418, 7.518, 12.069], [2.706, 4.344, 16.46], [3.309, 10.097, 12.028], [2.914, 8.051, 19.934], [0.408, 7.846, 17.474], [3.158, 3.003, 14.251], [1.142, 10.438, 16.273], [7.356, 5.303, 15.57], [9.794, 1.133, 17.258], [3.402, 8.011, 17.12], [8.105, 1.232, 17.6], [1.692, 4.825, 10.53], [7.168, 2.061, 14.495]]}, "structure_after_r2SCAN": {"cell_angstrom": [10.5, 10.5, 30.0], "elements": "O O O O O O O O O O Si O O Si O Si O Si Si Si O O Si O Si Si O O O O O O O O O Si Si Si Si O O O O Si Si Si Si O O O O O O Si O Si Si Si O Si Si O O O Si O O O O O O O O O Hf O O Hf O O O O Hf Hf O Hf Hf O O O O O O O Hf Hf Hf O O O Hf O O O O Hf O O O O O Hf Hf O O O O Hf O O O Hf Hf O O Hf Hf O O O Hf O Hf O O Hf Hf O Hf O Hf O O O Al Tl O O O O O Tl Tl O Tl Al Tl Tl", "tags": "11111101011001100110110011000111111010000000110010101101010001010100000021221212222211112112111112211221111222121222221121212211222221111121221111111111111111", "positions_angstrom": [[1.19, 6.418, 15.33], [5.718, 6.444, 13.147], [9.582, 10.239, 11.312], [1.44, 0.288, 10.325], [9.755, 8.062, 14.955], [3.204, 5.723, 13.393], [4.453, 9.65, 7.215], [0.998, 0.6, 12.877], [8.537, 1.467, 6.767], [8.87, 6.872, 11.292], [4.526, 5.51, 12.511], [7.376, 3.233, 5.454], [0.946, 4.693, 7.456], [3.914, 2.644, 12.938], [5.763, 0.102, 11.037], [6.876, 3.673, 9.377], [5.668, 2.308, 6.979], [4.839, 10.422, 12.341], [2.138, 0.716, 11.699], [7.638, 4.477, 6.495], [7.402, 4.782, 10.396], [6.971, 2.118, 9.888], [7.037, 1.801, 6.239], [3.736, 7.984, 9.274], [9.546, 3.744, 12.825], [10.442, 10.313, 9.928], [4.227, 7.091, 6.868], [0.634, 2.072, 7.047], [2.06, 8.692, 7.349], [9.118, 10.346, 13.89], [4.856, 3.905, 12.466], [4.275, 6.026, 10.993], [4.902, 1.338, 13.17], [9.351, 2.102, 12.617], [8.274, 4.209, 13.664], [10.15, 5.696, 7.479], [8.496, 8.973, 14.526], [1.544, 3.213, 7.785], [5.978, 0.838, 9.626], [6.539, 0.26, 5.862], [0.088, 8.867, 9.181], [5.784, 6.479, 8.844], [7.687, 3.846, 7.993], [4.573, 2.698, 8.105], [6.256, 7.906, 12.642], [4.943, 7.146, 10.037], [0.469, 8.68, 7.599], [9.09, 5.178, 6.354], [5.976, 7.937, 11.032], [5.279, 3.87, 9.019], [5.387, 9.183, 13.214], [10.352, 9.984, 6.823], [2.872, 2.166, 11.765], [9.884, 0.594, 12.664], [9.738, 0.863, 8.954], [-0.046, 7.089, 16.085], [5.798, 6.813, 7.237], [8.865, 5.531, 10.485], [4.536, 1.378, 9.061], [9.944, 0.983, 7.353], [3.575, 8.362, 7.685], [7.668, 8.162, 13.397], [6.461, 5.6, 6.408], [7.65, 9.369, 15.836], [6.073, 9.755, 7.078], [9.721, 4.36, 11.312], [9.519, 5.755, 8.973], [6.605, 8.215, 6.926], [3.15, 3.108, 7.444], [6.627, 10.364, 8.494], [1.504, 2.949, 9.373], [10.481, 7.232, 7.082], [4.503, 1.51, 22.731], [9.384, 6.057, 16.748], [1.0, 8.231, 24.121], [0.998, 9.485, 22.537], [7.475, 10.331, 18.477], [6.249, 5.646, 23.02], [4.079, 2.887, 19.063], [1.003, 6.759, 22.733], [6.249, 4.272, 24.49], [7.997, 9.487, 22.538], [9.75, 5.648, 23.02], [4.502, 2.979, 24.122], [2.779, 10.576, 21.002], [0.803, 4.338, 20.508], [10.304, 1.582, 19.228], [4.549, 5.481, 18.819], [8.0, 6.762, 22.73], [8.033, 7.917, 18.619], [2.768, 4.878, 20.817], [1.003, 4.234, 22.541], [6.282, 5.453, 20.893], [6.27, 0.189, 20.826], [2.735, 4.379, 18.296], [1.19, 9.294, 20.363], [2.001, 4.711, 14.576], [2.752, 1.832, 24.548], [2.75, 4.273, 24.499], [5.768, 7.803, 17.502], [8.047, 3.894, 20.395], [9.745, 1.833, 24.548], [2.752, 7.083, 24.548], [7.946, 5.324, 18.917], [8.277, 2.353, 19.046], [6.315, 6.603, 19.044], [9.87, 2.953, 20.776], [6.25, 9.523, 24.496], [8.001, 1.515, 22.722], [4.5, 6.762, 22.729], [4.53, 10.385, 18.76], [9.748, 0.397, 23.021], [4.704, 4.224, 20.496], [6.249, 7.08, 24.547], [9.75, 7.083, 24.546], [4.506, 9.486, 22.536], [4.497, 4.234, 22.539], [2.75, 0.397, 23.02], [1.015, 10.528, 18.883], [0.445, 4.026, 13.595], [0.999, 1.51, 22.737], [4.382, 9.361, 20.422], [4.502, 8.231, 24.12], [9.591, 0.218, 20.755], [2.75, 9.524, 24.489], [8.0, 2.981, 24.117], [5.629, 1.484, 19.052], [6.235, 2.906, 20.508], [8.0, 4.239, 22.535], [6.255, 1.83, 24.545], [7.999, 8.231, 24.122], [9.749, 4.274, 24.492], [6.252, 0.394, 23.02], [1.32, 2.98, 19.043], [1.042, 5.545, 18.834], [9.737, 6.648, 18.773], [8.007, 9.357, 20.318], [6.375, 1.857, 17.254], [1.0, 2.983, 24.125], [6.147, 8.136, 20.35], [2.751, 5.645, 23.025], [9.745, 9.524, 24.493], [9.927, 8.192, 20.202], [9.681, 5.515, 20.811], [7.123, 8.9, 17.409], [0.424, 7.563, 12.115], [2.629, 4.346, 16.46], [3.292, 10.118, 12.008], [2.81, 8.198, 19.939], [0.31, 7.927, 17.45], [3.12, 3.027, 14.246], [1.006, 10.497, 16.282], [7.282, 5.346, 15.483], [9.682, 1.271, 17.273], [3.305, 8.122, 17.115], [7.995, 1.364, 17.607], [1.68, 4.836, 10.492], [7.15, 2.068, 14.426]]}, "run_times": ["melt and quench of 2 cells with the learned potential PET-MAD, 64 runs (158 atoms): 2,006 to 5,754 s each on 4 vCPUs (AMD EPYC, Intel Xeon).", "r²SCAN relaxation, 123 runs (158 atoms): 98 to 1,261 s each on 16 vCPUs (AMD EPYC, Intel Xeon).", "HSE06 single point, 4 runs (158 atoms): 378 to 661 s each on 16 vCPUs (AMD EPYC, Intel Xeon)."]}